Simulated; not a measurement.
{"formula": "Tb", "space_group": "P6_3/mmc", "property": "electric field gradients and quadrupole couplings", "method": {"name": "r²SCAN", "program": "our DFT code", "known_error": "In our tests on 74 crystals, none a known magnet or with a U, 83 quadrupole couplings lay typically 10% from the measured ones, but small ones can be far off, and in four salts with nearly degenerate d orbitals Fe's Mössbauer splittings were mostly 1.6 to 3 times too large."}, "notes": ["The gradients are for atoms at rest. Vzz is the tensor's principal value of largest size, in 10²¹ V/m², and η its asymmetry.", "In our tests on five metals of lanthanides with 4f in the core, each relaxed in both codes, our DFT code's and VASP's gradients at atoms other than the lanthanide and Pt differed by up to a quarter, and small ones and their asymmetries by more.", "The remaining notes are on the crystal's structure and ground state.", "Tb is calculated as trivalent, with its 4f electrons held in the core, so their moment and levels are left out. Its PAW file is pslibrary's, regenerated with an added f projector that was set by agreement with VASP."], "caution": "Some of these results are doubtful; see the notes after them.", "values": {"sites": null}, "structure": {"cell": {"a": 3.632, "c": 5.721}, "sites": [["Tb", "2c", "1/3", "2/3", 0.25]], "relaxed_in": "r²SCAN", "starting_structure": "a measured one from the Crystallography Open Database"}, "ground_state": {"method": "r²SCAN", "program": "our DFT code", "energy_above_hull_meV_per_atom": 0, "magnetic_order_without_4f_moments": "antiferromagnetic", "kind_of_order_is_decided_in_this_method": false}, "notes_on_the_results": {"notes": ["The run for the nuclei lost most of the crystal's weak moments, so its values aren't those of the magnetic state.", "At Tb, Vzz = +6.38 along c and η = 0.", "Nothing at Tb counts as a value, since the 4f electrons are frozen as a round shell, which leaves out their own gradient.", "The remaining notes are on the crystal's structure and ground state.", "The magnetic order is undecided, since the lowest states are too close to rank with confidence. DFT often gives a metal weak moments, outside its 4f shells, that the real one lacks, so this one's may not be real. In the real crystal, ordered 4f spins can induce such weak moments, and set their order."]}, "run_times": {"this_property": ["Our DFT code, r²SCAN single point with electric field gradients, 2 runs (4 atoms, spin-polarised): 27 s (3,549 k-points) and 2.0 min (9,216 k-points) on 16 vCPUs (AMD EPYC)."]}}